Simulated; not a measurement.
{"formula": "SbPO4", "space_group": "P2_1/m", "property": "Bader charges", "method": {"name": "r²SCAN+rVV10, with Bader's analysis of the density", "program": "our DFT code", "known_error": "In our tests on over 100 crystals, our DFT code's and VASP's mean charges of an element differed by 0.01 e in the median, and by about 0.3 e at most, in perchlorates, where our DFT code's match a calculation with all the electrons."}, "notes": ["A Bader charge is not an oxidation state: in a salt it's usually smaller, and in an alloy it also counts how the atoms share the space.", "Our own script averages the atoms' charges, and gives any maximum of the density on a bond between two like atoms of a non-metal or metalloid to those atoms.", "The values leave out spin–orbit coupling.", "The remaining notes are on the crystal's structure and ground state.", "The gap in r²SCAN+rVV10 is typically 20 to 30% too narrow, by our tests."], "structure": {"cell": {"a": 4.728, "b": 6.761, "c": 5.069, "beta": 94.91}, "sites": [["Sb", "2e", 0.2044, 0.25, 0.1733], ["P", "2e", 0.7227, 0.25, 0.6083], ["O", "2e", 0.3948, 0.25, 0.5523], ["O", "2e", 0.8277, 0.25, 0.3251], ["O", "4f", 0.1758, 0.5698, 0.2301]], "relaxed_in": "r²SCAN+rVV10", "starting_structure": "a calculated one from the Materials Project"}, "values": {"mean_charges_e": {"Sb": 2.16, "P": 3.88, "O": -1.51}, "mean_basin_volumes_Å3": {"Sb": 18.2, "P": 2.8, "O": 14.9}}, "ground_state": {"method": "r²SCAN+rVV10", "program": "our DFT code", "energy_above_hull_meV_per_atom": 0, "magnetic_order": "none"}, "run_times": {"this_property": ["Our DFT code, r²SCAN+rVV10 single point with Bader charges (12 atoms, 240 k-points): 12 s on 16 vCPUs (AMD EPYC)."]}}